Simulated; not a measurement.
{"formula": "C9H9NO2", "space_group": "P-1", "property": "electric field gradients and quadrupole couplings", "method": {"name": "r²SCAN+rVV10", "program": "dft", "known_error": "In our tests on 74 crystals, 83 quadrupole couplings of various elements lay typically 10% from the measured ones, and within 25% four times in five, though small ones can be far off."}, "notes": ["The gradients are for atoms at rest. Vzz is the tensor's principal value of largest size. A coupling is the size of eQVzz/h, for the isotope's tabulated quadrupole moment Q (Stone, IAEA, INDC(NDS)-0833, 2021). A site's number counts its element's sites in the structure's order.", "Our tests had no ²H, and no ¹⁴N in a molecule. Where water or a CH₃, NH₃ or NH₄ group turns, a measured coupling is an average, and can be far smaller.", "The remaining notes are on the crystal's structure and ground state.", "In a crystal of molecules, the gap in r²SCAN+rVV10 was typically 35 to 45% narrower than by G₀W₀ in our tests."], "structure": {"cell": {"a": 7.076, "b": 7.617, "c": 8.283, "alpha": 104.44, "beta": 115.01, "gamma": 101.88}, "sites": [["C", "2i", 0.0157, 0.0113, 0.2498], ["C", "2i", 0.1402, 0.3458, 0.7226], ["C", "2i", 0.1529, 0.3311, 0.8914], ["C", "2i", 0.2271, 0.5268, 0.7197], ["C", "2i", 0.2526, 0.5008, 0.054], ["C", "2i", 0.29, 0.5271, 0.2512], ["C", "2i", 0.3279, 0.6966, 0.8818], ["C", "2i", 0.3375, 0.6784, 0.0477], ["C", "2i", 0.4308, 0.8287, 0.2406], ["H", "2i", 0.0693, 0.1249, 0.2046], ["H", "2i", 0.0614, 0.2175, 0.5926], ["H", "2i", 0.1135, 0.9687, 0.7156], ["H", "2i", 0.1582, 0.0122, 0.3746], ["H", "2i", 0.1337, 0.4759, 0.2513], ["H", "2i", 0.2133, 0.5333, 0.5859], ["H", "2i", 0.3959, 0.4489, 0.3155], ["H", "2i", 0.3977, 0.8351, 0.878], ["H", "2i", 0.431, 0.8129, 0.4868], ["O", "2i", 0.0741, 0.1654, 0.9115], ["O", "2i", 0.4795, 0.9941, 0.7066], ["N", "2i", 0.401, 0.7356, 0.3524]], "relaxed_in": "r²SCAN+rVV10", "starting_structure": "a measured one from the Crystallography Open Database"}, "values": {"sites": {"C1": {"Vzz_1e21_V_per_m2": 4.64, "asymmetry": 0.1}, "C2": {"Vzz_1e21_V_per_m2": 1.93, "asymmetry": 0.23}, "C3": {"Vzz_1e21_V_per_m2": -3.23, "asymmetry": 0.17}, "C4": {"Vzz_1e21_V_per_m2": 2.72, "asymmetry": 0.21}, "C5": {"Vzz_1e21_V_per_m2": 2.16, "asymmetry": 0.66}, "C6": {"Vzz_1e21_V_per_m2": 2.72, "asymmetry": 0.22}, "C7": {"Vzz_1e21_V_per_m2": 2.78, "asymmetry": 0.22}, "C8": {"Vzz_1e21_V_per_m2": 2.37, "asymmetry": 0.48}, "C9": {"Vzz_1e21_V_per_m2": 3.39, "asymmetry": 0.49}, "H1": {"Vzz_1e21_V_per_m2": 2.77, "asymmetry": 0.09, "isotope": "2H", "quadrupole_coupling_size_MHz": 0.192, "highest_NQR_line_MHz": 0.148}, "H2": {"Vzz_1e21_V_per_m2": 2.95, "asymmetry": 0.09, "isotope": "2H", "quadrupole_coupling_size_MHz": 0.204, "highest_NQR_line_MHz": 0.157}, "H3": {"Vzz_1e21_V_per_m2": 2.61, "asymmetry": 0.09, "isotope": "2H", "quadrupole_coupling_size_MHz": 0.181, "highest_NQR_line_MHz": 0.14}, "H4": {"Vzz_1e21_V_per_m2": 2.65, "asymmetry": 0.09, "isotope": "2H", "quadrupole_coupling_size_MHz": 0.183, "highest_NQR_line_MHz": 0.141}, "H5": {"Vzz_1e21_V_per_m2": 2.65, "asymmetry": 0.04, "isotope": "2H", "quadrupole_coupling_size_MHz": 0.183, "highest_NQR_line_MHz": 0.139}, "H6": {"Vzz_1e21_V_per_m2": 2.9, "asymmetry": 0.06, "isotope": "2H", "quadrupole_coupling_size_MHz": 0.201, "highest_NQR_line_MHz": 0.153}, "H7": {"Vzz_1e21_V_per_m2": 2.67, "asymmetry": 0.05, "isotope": "2H", "quadrupole_coupling_size_MHz": 0.185, "highest_NQR_line_MHz": 0.141}, "H8": {"Vzz_1e21_V_per_m2": 2.77, "asymmetry": 0.05, "isotope": "2H", "quadrupole_coupling_size_MHz": 0.192, "highest_NQR_line_MHz": 0.146}, "H9": {"Vzz_1e21_V_per_m2": 2.89, "asymmetry": 0.19, "isotope": "2H", "quadrupole_coupling_size_MHz": 0.2, "highest_NQR_line_MHz": 0.159}, "O1": {"Vzz_1e21_V_per_m2": 17.1, "asymmetry": 0.7, "isotope": "17O", "quadrupole_coupling_size_MHz": 10.6, "highest_NQR_line_MHz": 2.95}, "O2": {"Vzz_1e21_V_per_m2": -13.2, "asymmetry": 0.54, "isotope": "17O", "quadrupole_coupling_size_MHz": 8.19, "highest_NQR_line_MHz": 2.34}, "N": {"Vzz_1e21_V_per_m2": -7.28, "asymmetry": 0.38, "Vzz_axis": "at 87° to the line to its nearest atom, an H", "isotope": "14N", "quadrupole_coupling_size_MHz": 3.6, "highest_NQR_line_MHz": 3.04}}}, "ground_state": {"method": "r²SCAN+rVV10", "program": "dft", "energy_above_hull_meV_per_atom": 183, "magnetic_order": "none"}, "notes_on_the_results": {"notes": ["By Löwdin's projections, N's p orbital along the axis of Vzz holds 1.61 electrons, and the two across it 1.24 each on average. These counts move charge from anions to cations, so they compare only between sites with like neighbours, and to about 0.03 electron. In our tests such counts followed large changes of a gradient, but not always those of about 10%.", "The remaining notes are on the crystal's structure and ground state.", "Its volume ends 5% smaller than in the measured structure from which it began. The calculation leaves out thermal and zero-point expansion."]}, "run_times": {"this_property": ["r²SCAN+rVV10 single point with electric field gradients (42 atoms, 120 k-points): 21 s on 16 vCPUs (Intel Xeon).", "r²SCAN+rVV10 single point (42 atoms, 120 k-points): 34 s on 16 vCPUs (Intel Xeon).", "Together these used 15 vCPU-minutes."]}}